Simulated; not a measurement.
{"material": "amorphous In₈₄Si₁₆ oxide", "nominal_atomic_percent": {"In": 32.56, "O": 61.24, "Si": 6.2}, "how_its_cells_were_made": "The learned potential PET-MAD-S 1.6 cooled 6 melts of about 98 atoms (starting temperature 3000 to 3600 K) at 67 to 230 K/ps, with its pressure corrected to DFT's, to 45% of their starting temperature, and then to 300 K in a few ps. VASP, in r²SCAN+rVV10 without spin, then relaxed each glass's atoms and volume at 0 K. Springs kept the hot anions from pairing. So fast a quench leaves more disorder than a real glass has, and the composition may really crystallise or unmix.", "cell": "Number 1 of 6. One cell's values scatter about the glass's.", "atoms_in_the_cell": {"In": 32, "O": 60, "Si": 6}, "structure": {"method": "A learned potential's quench, last relaxed in r²SCAN+rVV10 by our DFT code.", "cubic_cell_side_angstrom": 10.895, "positions_angstrom": {"In": [[2.91, 5.47, 1.6], [4.59, 5.38, 5.94], [6.34, 0.85, 0.44], [8.36, 3.8, 0.18], [8.09, 8.67, 1.12], [6.86, 5.51, 3.17], [0.65, 10.4, 6.34], [2.54, 7.9, 4.28], [8.84, 5.23, 5.49], [8.68, 6.16, 8.72], [0.07, 2.95, 6.16], [5.8, 8.2, 5.88], [8.67, 2.08, 8.16], [3.52, 6.54, 8.76], [5.79, 3.63, 8.86], [9.33, 9.52, 8.93], [3.59, 0.15, 4.77], [0.61, 7.78, 10.71], [10.81, 9.15, 3.21], [0.71, 2.81, 2.34], [5.03, 8.74, 2.37], [5.84, 5.98, 0.28], [8.71, 2.46, 3.25], [0.92, 4.48, 9.74], [3.17, 2.75, 7.08], [3.84, 9.55, 10.14], [10.43, 5.93, 2.26], [1.98, 10.77, 1.67], [0.44, 6.97, 7.05], [6.07, 0.32, 7.87], [6.21, 2.13, 5.2], [0.8, 1.1, 8.95]], "O": [[5.87, 9.16, 7.78], [9.96, 10.09, 5.01], [0.71, 9.25, 1.24], [2.36, 0.78, 6.4], [6.5, 7.25, 1.82], [5.27, 0.04, 9.74], [10.31, 7.62, 8.99], [2.41, 0.71, 10.4], [7.38, 9.23, 5.14], [6.79, 6.79, 7.76], [5.18, 0.5, 6.04], [1.89, 10.09, 3.76], [8.81, 9.66, 2.9], [4.6, 3.33, 5.67], [1.38, 8.47, 6.02], [1.59, 5.82, 8.31], [7.09, 5.09, 9.74], [1.07, 5.83, 0.56], [9.97, 1.73, 10.08], [10.42, 1.24, 7.15], [3.58, 7.21, 2.49], [0.23, 5.23, 5.49], [4.29, 4.69, 7.92], [2.51, 1.77, 2.59], [9.74, 4.57, 9.67], [6.8, 4.43, 1.44], [2.79, 5.87, 4.92], [8.33, 1.55, 1.33], [2.47, 8.16, 9.71], [7.71, 8.28, 9.71], [9.18, 10.27, 0.05], [3.81, 9.97, 1.26], [2.07, 3.2, 0.18], [4.42, 2.04, 0.85], [1.97, 3.4, 5.37], [6.49, 9.97, 1.43], [1.35, 2.97, 8.21], [7.12, 2.37, 10.02], [0.01, 0.97, 1.53], [5.2, 7.69, 9.84], [4.91, 1.48, 3.44], [9.81, 3.85, 1.77], [4.0, 2.41, 9.15], [7.44, 3.69, 4.36], [6.16, 6.28, 4.93], [10.55, 2.46, 4.13], [7.87, 0.86, 4.39], [1.34, 4.69, 3.06], [4.13, 7.25, 6.81], [4.42, 9.06, 4.4], [3.96, 5.38, 10.66], [8.11, 0.07, 8.18], [9.17, 3.75, 6.95], [9.58, 7.27, 0.89], [9.29, 6.72, 6.8], [8.83, 6.0, 3.6], [0.43, 10.04, 8.47], [4.08, 4.02, 2.62], [6.68, 2.37, 7.38], [0.66, 7.29, 3.44]], "Si": [[1.6, 4.83, 4.69], [4.02, 2.43, 2.47], [8.41, 10.19, 4.43], [9.62, 0.85, 0.54], [6.4, 7.99, 8.76], [3.23, 2.15, 10.55]]}}, "density": {"method": "The volume that VASP's r²SCAN+rVV10 gave after the learned potential's quench.", "known_error": "It was 4% from the measured density (root mean square) in 45 oxide glasses and dense films.", "g_per_cm3": 6.17}, "thermal_conductivity": {"method": "Calculated by the harmonic theory of Allen and Feldman, in r²SCAN+rVV10 without spin, by our plane-wave PAW DFT code. That relaxed the cell's atoms again at its volume, to 0.003 eV/Å, and found its force constants by perturbation theory, at 500 eV and Γ. They were interpolated to 4×4×4 wavevectors, with the long-ranged forces of the Born charges. A mode's diffusivity sums its couplings to the others by the heat flux, and we gave that sum's delta function a Gaussian's standard deviation of 1.1 meV, which is four spacings of the lower half of the modes. The modes have Bose–Einstein statistics, and the structure is frozen at every temperature. Anharmonicity, the long free paths of sound waves, any electrons' heat and a film's interfaces are left out.", "known_error": "It usually reads low, and it failed its check on films. For about 55 bulk oxide glasses at room temperature, it gave a median 0.8 of the measured value, and 0.65 to 1.1 for eight in ten. About a quarter of those were measured as diffusivities, which we multiplied by our own heat capacities. For 19 oxide and nitride films the median was 0.8 too, but that range was 0.5 to 1.6, and it predicted the changes between one laboratory's films no better than assuming none. In–Zn and In–Ga–Zn oxides read 0.45 to 0.75, and no oxide of Hf or Zr could be checked. Other temperatures are nearly unchecked, and the cold values can be much lower still, as Si₃N₄'s was at 100 K.", "at_300_k_w_per_m_k": 0.693, "along_x_y_and_z_at_300_k_w_per_m_k": [0.737, 0.665, 0.677], "by_temperature_w_per_m_k": {"100 K": 0.415, "150 K": 0.53, "200 K": 0.606, "250 K": 0.658, "300 K": 0.693, "400 K": 0.736, "500 K": 0.759, "600 K": 0.773}}, "dielectric_response": {"method": "Perturbation theory in r²SCAN+rVV10 by our DFT code, on a shifted 2×2×2 mesh, with the ions' part from the harmonic modes at Γ. One soft mode can dominate that part in a cell.", "known_error": "These weren't themselves checked against measurements. In 356 oxide cells both constants were a median 2% above those of a method in VASP, whose static constant erred by about 25% against measured oxides. That one was 1.6 to 1.8 times too high for five of nine films with much La or Zr, and only 0.4 to 0.6 of the four highest measured constants, those of Nb₂O₅, SrTa₂O₆, LaLuO₃ and a bismuth borate.", "electronic_dielectric_constant": 4.07, "static_dielectric_constant": 14.9, "mean_born_charges_e": {"In": 3.23, "O": -2.05, "Si": 3.28}}, "notes_on_the_results": {"remarks": ["1 of the 6 melts showed Bragg peaks at first, and ended amorphous only when cooled again, faster."]}, "run_times": ["r²SCAN+rVV10 relaxation, perturbation theory with a field and Allen–Feldman sums in our DFT code (98 atoms): 681 s on 16 vCPUs (AMD EPYC)."]}